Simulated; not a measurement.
{"formula": "Ag2SnSiTe4", "space_group": "Fmm2", "property": "Pockels effect", "method": {"name": "r²SCAN perturbation theory for χ⁽²⁾, the Raman tensors and the Born charges, and r²SCAN+rVV10 finite displacements for the vibrations at Γ, in a clamped cell at 0 K and at low optical frequency", "program": "The DFT code, with our own scripts for combining those by Veithen, Gonze and Ghosez's formula", "known_error": "The error of these figures isn't known, since our tests against measurement counted no such run."}, "notes": ["Where a cation has a lone pair, as Pb, Bi and Sn can, r²SCAN can greatly overstate the polar distortion, as it did in PbTiO₃ and Sn₂P₂S₆.", "The values leave out spin–orbit coupling.", "The remaining notes are on the crystal's structure and ground state.", "r²SCAN+rVV10 puts Cu's and Ag's filled d levels too high, so such a compound's gap is typically 0.6 to 1.1 eV too narrow, and can close."], "caution": "Some of these results are doubtful; see the notes after them.", "structure": {"cell": {"a": 8.393, "b": 10.128, "c": 11.712}, "sites": [["Ag", "8b", 0.25, 0.25, 0], ["Sn", "4a", 0, 0, 0.2207], ["Si", "4a", 0, 0, 0.7647], ["Te", "8c", 0, 0.2112, 0.6557], ["Te", "8d", 0.2421, 0, 0.8972]], "relaxed_in": "r²SCAN+rVV10", "starting_structure": "a calculated one from the Alexandria database"}, "values": {"largest_r_pm_per_V": null, "largest_n3r_pm_per_V": null, "largest_n3r_over_the_permittivity_along_the_field_pm_per_V": null}, "ground_state": {"method": "r²SCAN+rVV10", "program": "dft", "energy_above_hull_meV_per_atom": 71, "magnetic_order": "none"}, "notes_on_the_results": {"notes": ["This run failed a check, so its figures are only in these notes, as calculated, and aren't given as values. In r²SCAN+rVV10 the least direct gap is only 0.50 eV, under our limit of 0.7 eV, below which a response of third order depends strongly on the gap, and may not be converged.", "The electrons' response keeps r²SCAN's own gap, which is about 0.5 eV on its k-mesh, though a mesh can miss the band edges. The cell is clamped, as above its acoustic resonances, so the part that a piezoelectric strain adds is left out.", "r in pm/V, with its electrons' and its ions' parts in brackets, and x, y and z along a, b and c: r₄₂ = +9.76 (+5.73, +4.03), r₁₃ = −3.74 (−3.50, −0.24), r₂₃ = +2.69 (+2.72, −0.03), r₅₁ = −2.38 (−3.51, +1.13), r₃₃ = −2.20 (−2.67, +0.47), and symmetry gives the rest.", "The largest coefficient for any polarisation of the light and direction of the field is 9.76 pm/V, for light polarised at θ = 45° from z and φ = 90° from x, and a field at θ = 88° from z and φ = 90° from x. The clamped permittivity along that field is 31.6.", "Of that coefficient, taken as positive, the electrons give +5.73 pm/V and the ions +4.03. The ions' largest parts come from the vibrations at 106 cm⁻¹ (+2.59 pm/V, with its kinetic energy 67% on Sn and 32% on Te), 30 cm⁻¹ (+0.48 pm/V, with 50% on Te, 35% on Ag and 15% on Sn) and 354 cm⁻¹ (+0.48 pm/V, with 90% on Si).", "The electrons' refractive index n at low frequency is 3.074 for light polarised along a, 4.456 along b and 3.070 along c. A field E changes the refractive index n by −n³rE/2.", "The product n³r reaches 527 pm/V, for light polarised at θ = 61° from z and φ = 90° from x, and a field at θ = 79° from z and φ = 90° from x. There n is 3.969 and r is 8.42 pm/V, of which the electrons give +5.05 pm/V and the ions +3.38. The ions' largest parts come from the vibrations at 106 cm⁻¹ (+2.16 pm/V, with its kinetic energy 67% on Sn and 32% on Te) and 30 cm⁻¹ (+0.40 pm/V, with 50% on Te, 35% on Ag and 15% on Sn).", "The ratio of n³r to the clamped permittivity along the field reaches 23.5 pm/V, for light polarised at θ = 73° from z and φ = 90° from x, and a field at θ = 21° from z and φ = 90° from x. There n is 4.268, the clamped permittivity is 13.3, and r is 4.02 pm/V, of which the electrons give +3.24 pm/V and the ions +0.78. The ions' largest parts come from the vibrations at 101 cm⁻¹ (+1.08 pm/V, with its kinetic energy 89% on Te and 10% on Ag) and 98 cm⁻¹ (−0.51 pm/V, with 55% on Ag and 41% on Te)."]}, "run_times": {"this_property": ["r²SCAN DFPT Raman tensors and χ⁽²⁾ with their ground state (8 atoms, 4×4×4 k-mesh, 9×9×9 k-mesh for the density and further k-points of its own for the field's response): 13 min on 16 vCPUs (AMD EPYC).", "r²SCAN+rVV10 finite-difference Γ-point phonons with their ground state (8 atoms, 192 k-points): 2.8 min on 16 vCPUs (Intel Xeon).", "r²SCAN DFPT permittivity and Born charges with their ground state (8 atoms, 192 k-points, 864-point k-mesh for the density and further k-points of its own for the field's response): 4.8 min on 16 vCPUs (AMD EPYC).", "Together these used 5.4 vCPU-hours."]}}